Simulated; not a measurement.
{"step": "AlI* + H* → Al* + HI*", "face": "Al₃Sc(111)", "about": "Part of a network of reactions for the thermal atomic layer deposition of Al3Sc on itself. The slab was cut from the crystal at rev-vdW-DF2's lattice (a = 4.094 Å), and is 7.3 Å thick, with its lowest 50% of atoms held and Al and Sc outermost. In rev-vdW-DF2 it had the lowest surface energy of 9 endings of 5 low-index faces that aren't polar, each in its smallest cell, at chemical potentials midway between those of the film's equilibria with its two neighbouring solids. In rev-vdW-DF2's tests of this slab with Cl, CO and an adatom, a finer k-mesh than the energies' moved an energy of adsorption by up to 0.03 eV (2.3%), a wider cell (where the site was the same) by 0.04 eV (2.8%), and more held layers by 0.11 eV (7.6%), where the percentages are of those energies' mean size.", "method": "Plane-wave PAW DFT in our DFT code. rev-vdW-DF2 made the structures and vibrations, from starts that learned potentials proposed, and r²SCAN+rVV10, optB88-vdW and RPBE are single points on those structures. optB88-vdW is close kin to rev-vdW-DF2, so their agreement shows little, and RPBE has no dispersion, so it binds large fragments too weakly. A star marks what is adsorbed. Each fragment is alone in its cell on a clean face, where a film that grows is crowded and rough. Energies are electronic, with no zero-point energy unless they say so. The slab is Al48Sc16, with its lowest 32 atoms held, in a cell of 1.16 nm² by 25 Å, with a dipole correction. Its k-mesh is 2×2 shifted for structures and 3×3 shifted for energies, which are extrapolated from a Gaussian smearing of 0.2 eV. Each energy had a search for lower electronic states. rev-vdW-DF2's also tested for a magnet, and the other methods have spin only where it found one. Wavenumbers are with the slab held still, so by the reduced mass the stretch of a bond to one of its atoms is too low, by up to about half where that atom is much the lighter. Reactants and products are each at their lowest found, and apart, from runs that aren't among those timed here. Atoms count as bonded within 1.22 times the sum of their covalent radii plus 0.1 Å, and hollows of different stacking aren't told apart.", "search": "The learned potential PET-MAD began 36 scans and 80 guesses with the bonds half made, and refined the lowest. DFT tried 1 of the lowest paths, and a lower one may exist. Moves between sites and conformers are taken to be faster than the step. One calculator jumped between all these structures, which is the likely cause of any warning on its trajectory's energy.", "known_errors": ["Against 15 barriers of small molecules on Ru, Rh, Ir and NiAl, derived from measurements (three are those of functionals that match molecular beams, one of them RPBE), the mean absolute error was 0.41 eV (46% of the mean size) in rev-vdW-DF2, 0.50 (55%) in r²SCAN+rVV10, 0.35 (39%) in optB88-vdW and 0.16 (18%) in RPBE. On average rev-vdW-DF2 put the 7 from the gas 0.56 eV (77%) too low, the 5 splittings on the surface 0.29 eV (31%) too low and the 3 recombinations 0.28 eV (22%) too high. In rev-vdW-DF2, 29 differences between them of over 0.2 eV (0.87 on average) were 58% off, and 86% had the right sign. So rev-vdW-DF2 missed our pass mark (0.2 eV and 25%, with differences under 50% off and 85% right in sign). RPBE met it. Trends between faces are barely tested. No measured case had a halogen, a precursor or a large ligand, or was on Mo or a silicide.", "In all 26 whole reactions that were checked against tabulated enthalpies (of metal halides, carbonyls and RuO₄), all four methods put the way from the gaseous precursor to the film too far uphill, by a mean 1.6 to 1.9 eV a molecule (47% to 57% of the mean size). Their spread doesn't show this error, and how it's shared among the steps is unknown.", "A random 162 steps were searched again on PET-MAD alone, about three times as hard and from another seed. In rev-vdW-DF2 its top was over 0.1 eV lower (about 14% of a typical barrier) in 24, and that much higher in 11. Only 10 of the lower ones were converged saddles that lead to the products, and those were at most 0.5 eV lower.", "As a test of the program alone, VASP made r²SCAN+rVV10 single points on the same structures for 1099 steps of smaller fragments without spin. Its barriers differed from our DFT code's by a mean 0.004 eV (0.6% of their mean size), and by at most 0.03."], "outcome": "On the lowest proposed path DFT couldn't converge this step's saddle, so the barrier is only an estimate, which may be too high or too low. The top is no stationary point: DFT relaxed it with its reacting coordinates held where PET-MAD's path was highest, and with springs on any other bond within the adsorbate that was about to part. Its distances from the slab were held too, as a first relaxation slid away from that point or was otherwise unsound. ", "reaction_energy_eV": {"rev-vdW-DF2": 1.57, "r²SCAN+rVV10": 1.8, "optB88-vdW": 1.61, "RPBE": 1.76, "range": "0.23 eV, 14% of their mean size (0.23 eV without RPBE)", "signs": "agree"}, "in_rev-vdW-DF2": {"apart": {"AlI*": "Al to 3 Al", "H*": "H to 2 Al and 1 Sc", "Al*": "Al to 3 Al", "HI*": "I to 1 Sc"}, "at_the_top": {"bonds_to_the_slab_Å": {"Al1–Al(s)": [2.58, 2.59, 2.64]}, "own_bonds_Å": {"Al1–H3": 1.89, "I2–H3": 1.83}, "bader_charge_e": 0.05, "bader_charges_e": {"Al1": 0.52, "I2": -0.17, "H3": -0.3}, "work_function_eV": {"clean": 4.43, "with_it": 5.31}, "largest_move_of_a_slab_atom_Å": 0.16, "wavenumbers_cm-1": "4 7 52 150 156 280 413 464 904"}}, "run_times": ["a search for a fragment's poses with the learned potential PET-MAD (66 atoms): 116 s on 16 vCPUs (AMD EPYC).", "a search for a step's saddles with the learned potential PET-MAD (67 atoms): 1,636 s on 16 vCPUs (AMD EPYC).", "rev-vdW-DF2 search for a saddle and its ends in our DFT code, with the learned potential PET-MAD choosing the steps (67 atoms): 352 s on 16 vCPUs (AMD EPYC).", "rev-vdW-DF2 relaxation of a slab in our DFT code (64 atoms): 17 s on 16 vCPUs (AMD EPYC).", "rev-vdW-DF2 single point on a slab in our DFT code, with a search for lower electronic states, 3 runs (64 to 67 atoms): 14 to 204 s each on 16 vCPUs (AMD EPYC).", "r²SCAN+rVV10 single point on a slab in our DFT code, with a search for lower electronic states, 2 runs (64 to 67 atoms): 59 to 87 s each on 16 vCPUs (AMD EPYC).", "optB88-vdW single point on a slab in our DFT code, with a search for lower electronic states, 2 runs (64 to 67 atoms): 23 to 40 s each on 16 vCPUs (AMD EPYC).", "RPBE single point on a slab in our DFT code, with a search for lower electronic states, 2 runs (64 to 67 atoms): 12 to 28 s each on 16 vCPUs (AMD EPYC).", "rev-vdW-DF2 relaxation of a held top in our DFT code, with the learned potential PET-MAD choosing the steps (67 atoms): 63 s on 16 vCPUs (AMD EPYC).", "rev-vdW-DF2 force constants of an adsorbate by finite differences in our DFT code (67 atoms): 220 s on 16 vCPUs (AMD EPYC)."]}